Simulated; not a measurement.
{"step": "TiNBr2* → TiNBr* + Br*", "face": "TiN(100)", "about": "Part of a network of reactions for the thermal atomic layer deposition of TiN on itself. The slab was cut from the crystal at rev-vdW-DF2's lattice (a = 4.230 Å), and is 6.4 Å thick, with its lowest 50% of atoms held and N and Ti outermost. In rev-vdW-DF2 it had the lowest surface energy of 6 endings with the film's own formula, of 6 low-index faces that aren't polar, each in its smallest cell. In rev-vdW-DF2's tests of this slab with Cl, CO and an adatom, a finer k-mesh than the energies' moved an energy of adsorption by up to 0.03 eV (1.4%), a wider cell (where the site was the same) by 0.010 eV (0.5%), and more held layers by 0.12 eV (6.2%), where the percentages are of those energies' mean size. Its low work function can bring the program's warning of density in the vacuum, but 7.5 Å more vacuum moved the energies of NH₃, NH₂ and Br by under 0.001 eV (0.1% of their binding). Vibrations are taken on a rigid slab, so by the reduced mass the stretch of a bond to one of its N, other than H's, can be a quarter or more too low.", "method": "Plane-wave PAW DFT in our DFT code. rev-vdW-DF2 made the structures and vibrations, from starts that learned potentials proposed, and r²SCAN+rVV10, optB88-vdW and RPBE are single points on those structures. optB88-vdW is close kin to rev-vdW-DF2, so their agreement shows little, and RPBE has no dispersion, so it binds large fragments too weakly. A star marks what is adsorbed. Each fragment is alone in its cell on a clean face, where a film that grows is crowded and rough. Energies are electronic, with no zero-point energy unless they say so. The slab is Ti48N48, with its lowest 48 atoms held, in a cell of 1.07 nm² by 22.5 Å, with a dipole correction. Its k-mesh is 2×2 shifted for structures and 3×3 for energies, which are extrapolated from a Gaussian smearing of 0.2 eV. Each energy had a search for lower electronic states. rev-vdW-DF2's also tested for a magnet, and the other methods have spin only where it found one. Wavenumbers are with the slab held still, so by the reduced mass the stretch of a bond to one of its atoms is too low, by up to about half where that atom is much the lighter. Reactants and products are each at their lowest found, and apart, from runs that aren't among those timed here. Atoms count as bonded within 1.22 times the sum of their covalent radii plus 0.1 Å, and hollows of different stacking aren't told apart.", "search": "The learned potential PET-MAD began 18 scans and 40 guesses with the bonds half made, and refined the lowest, which it also tried at 24 other places. Another learned potential climbed from 32 copies of the lowest tops. DFT tried 4 of the lowest paths, and a lower one may exist. Moves between sites and conformers are taken to be faster than the step. One calculator jumped between all these structures, which is the likely cause of any warning on its trajectory's energy.", "known_errors": ["Against 15 barriers of small molecules on Ru, Rh, Ir and NiAl, derived from measurements (three are those of functionals that match molecular beams, one of them RPBE), the mean absolute error was 0.41 eV (46% of the mean size) in rev-vdW-DF2, 0.50 (55%) in r²SCAN+rVV10, 0.35 (39%) in optB88-vdW and 0.16 (18%) in RPBE. On average rev-vdW-DF2 put the 7 from the gas 0.56 eV (77%) too low, the 5 splittings on the surface 0.29 eV (31%) too low and the 3 recombinations 0.28 eV (22%) too high. In rev-vdW-DF2, 29 differences between them of over 0.2 eV (0.87 on average) were 58% off, and 86% had the right sign. So rev-vdW-DF2 missed our pass mark (0.2 eV and 25%, with differences under 50% off and 85% right in sign). RPBE met it. Trends between faces are barely tested. No measured case had a halogen, a precursor or a large ligand, or was on Mo or a silicide.", "In all 26 whole reactions that were checked against tabulated enthalpies (of metal halides, carbonyls and RuO₄), all four methods put the way from the gaseous precursor to the film too far uphill, by a mean 1.6 to 1.9 eV a molecule (47% to 57% of the mean size). Their spread doesn't show this error, and how it's shared among the steps is unknown.", "A random 162 steps were searched again on PET-MAD alone, about three times as hard and from another seed. In rev-vdW-DF2 its top was over 0.1 eV lower (about 14% of a typical barrier) in 24, and that much higher in 11. Only 10 of the lower ones were converged saddles that lead to the products, and those were at most 0.5 eV lower.", "As a test of the program alone, VASP made r²SCAN+rVV10 single points on the same structures for 1099 steps of smaller fragments without spin. Its barriers differed from our DFT code's by a mean 0.004 eV (0.6% of their mean size), and by at most 0.03."], "outcome": "The top is a saddle that was converged on DFT's forces, with a negative curvature along its mode. DFT relaxations from its two sides gave the structures before and after it. Those could stop at 0.05 eV/Å, so either may be a shelf and no true minimum.", "top_above_the_reactants_eV": {"rev-vdW-DF2": 1.33, "r²SCAN+rVV10": 1.33, "optB88-vdW": 1.31, "RPBE": 1.29, "range": "0.04 eV, 3% of their mean size (0.02 eV without RPBE)"}, "reaction_energy_eV": {"rev-vdW-DF2": 1.13, "r²SCAN+rVV10": 0.99, "optB88-vdW": 1.08, "RPBE": 0.94, "range": "0.19 eV, 18% of their mean size (0.14 eV without RPBE)", "signs": "agree"}, "rates": {"about": "By transition-state theory, at kT/h over the highest in free energy of the top and the two sides, with no tunnelling, diffusion or count of equivalent paths. Where two fragments meet, a constant is per site, and is to be multiplied by both coverages. The adsorbate's atoms vibrate harmonically on a rigid slab, with imaginary modes and those under 50 cm⁻¹ raised to that, which understates the entropy of what is loosely bound.", "°C": [200, 300, 400], "forward": {"rev-vdW-DF2_zero_point_change_to_the_top_eV": -0.02, "rev-vdW-DF2_prefactor_over_the_top_at_300_°C_per_s": "4.1e+12", "log10_rate_constant_per_s": {"rev-vdW-DF2": [-1.4, 1.1, 2.8], "r²SCAN+rVV10": [-1.4, 1.1, 2.8], "optB88-vdW": [-1.2, 1.3, 3.0], "RPBE": [-1.0, 1.4, 3.1], "range": [0.4, 0.3, 0.3], "range_without_RPBE": [0.2, 0.2, 0.2]}}, "backward": {"rev-vdW-DF2_zero_point_change_to_the_top_eV": 0.0, "rev-vdW-DF2_prefactor_over_the_top_at_300_°C_per_s": "7.7e+11", "log10_rate_constant_per_s": {"rev-vdW-DF2": [9.8, 10.1, 10.4], "r²SCAN+rVV10": [8.2, 8.9, 9.3], "optB88-vdW": [9.4, 9.9, 10.2], "RPBE": [8.1, 8.8, 9.3], "range": [1.7, 1.3, 1.1], "range_without_RPBE": [1.6, 1.2, 1.1]}}}, "in_rev-vdW-DF2": {"apart": {"TiNBr2*": "Ti to 1 N and 4 Ti; Br to 1 Ti (×2); N to 1 Ti", "TiNBr*": "Ti to 1 N and 4 Ti; Br to 1 Ti; N to 1 Ti", "Br*": "Br to 1 Ti"}, "along_the_path": {"before": {"eV_against_the_top_on_the_structures_mesh": -1.04, "parting_Ti1–Br3_Å": 2.5, "bonded": "Ti to 1 N and 4 Ti; Br to 1 Ti (×2); N to 1 Ti"}, "top": {"eV_against_the_top_on_the_structures_mesh": 0.0, "parting_Ti1–Br3_Å": 4.27, "bonded": "Ti to 1 N and 4 Ti; Br to 1 Ti (×2); N to 1 Ti"}, "after": {"eV_against_the_top_on_the_structures_mesh": 0.0, "parting_Ti1–Br3_Å": 4.61, "bonded": "Ti to 1 N and 4 Ti; Br to 1 Ti (×2); N to 1 Ti"}}, "at_the_top": {"bonds_to_the_slab_Å": {"Ti1–N(s)": [1.97], "Ti1–Ti(s)": [2.77, 3.05, 3.1, 3.22], "Br2–Ti(s)": [2.78], "Br3–Ti(s)": [2.62], "N4–Ti(s)": [1.9]}, "own_bonds_Å": {"Ti1–Br2": 2.49, "Ti1–N4": 1.72}, "bader_charge_e": -0.92, "bader_charges_e": {"Ti1": 1.52, "Br2": -0.62, "Br3": -0.66, "N4": -1.15}, "work_function_eV": {"clean": 3.17, "with_it": 4.5}, "d_band_centre_of_the_bonded_atoms_when_clean_eV": 0.79, "moment_of_the_cell_μB": 0.46, "largest_move_of_a_slab_atom_Å": 0.33, "wavenumbers_cm-1": "9 47 53 73 101 138 169 223 253 306 546 834", "structure_Å": "Ti1 0.00 0.00 2.05; Br2 0.90 -2.22 2.71; Br3 3.46 2.46 2.54; N4 -1.70 -0.20 2.04; Ti(s) -0.27 2.19 -0.13; Ti(s) 2.32 0.49 -0.13; Ti(s) -1.99 -0.38 0.16; Ti(s) 0.61 -2.13 -0.05; N(s) 0.18 0.03 0.09; Ti(s) 3.88 2.94 0.01"}}, "doubts": ["Some of these results are doubtful; see the notes after them."], "notes_on_the_results": {"doubts": ["On a rigid slab the saddle has no imaginary mode, so its lowest one is left out of the rates."]}, "run_times": ["a search for a fragment's poses with the learned potential PET-MAD (100 atoms): 317 s on 16 vCPUs (Intel Xeon).", "a search for a step's saddles with the learned potential PET-MAD (100 atoms): 1,242 s on 16 vCPUs (AMD EPYC).", "rev-vdW-DF2 search for a saddle and its ends in our DFT code, with the learned potential PET-MAD choosing the steps, 2 runs (100 atoms): 998 to 1,100 s each on 16 vCPUs (AMD EPYC, Intel Xeon).", "rev-vdW-DF2 relaxation of a slab in our DFT code (96 atoms): 72 s on 16 vCPUs (Intel Xeon).", "rev-vdW-DF2 single point on a slab in our DFT code, with a search for lower electronic states, 3 runs (96 to 100 atoms): 50 to 1,863 s each on 16 vCPUs (AMD EPYC, Intel Xeon).", "r²SCAN+rVV10 single point on a slab in our DFT code, with a search for lower electronic states, 2 runs (96 to 100 atoms): 131 to 991 s each on 16 vCPUs (AMD EPYC, Intel Xeon).", "optB88-vdW single point on a slab in our DFT code, with a search for lower electronic states, 2 runs (96 to 100 atoms): 105 to 398 s each on 16 vCPUs (AMD EPYC, Intel Xeon).", "RPBE single point on a slab in our DFT code, with a search for lower electronic states, 2 runs (96 to 100 atoms): 47 to 605 s each on 16 vCPUs (Intel Xeon).", "searches for saddles and their ends with a learned potential, and not DFT (100 atoms): 22 s on one shared H100.", "rev-vdW-DF2 force constants of an adsorbate by finite differences in our DFT code (100 atoms): 349 s on 16 vCPUs (AMD EPYC)."]}